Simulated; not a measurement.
{"material": "amorphous SiO₂/largely crystalline HfO₂ with an oxide layer of 75% Te and 25% Dy", "family": "dipole layers between amorphous silica and largely crystalline hafnia", "design": {"dopant": "Te", "codopant": "Dy", "share": 25}, "added_cations_1e14_per_cm2": {"Dy": 1.81, "Te": 5.44}, "method": "Learned potentials made this structure. NEP89 quenched the two films, and PET-MAD relaxed them, and then, with every mass set to 25 u, melted the middle of the stack at 5000 K, held it at 3200 K for 4.5 ps, cooled it to 1400 K in 9 ps and then to 100 K, and relaxed it. r²SCAN in our DFT code at 500 eV (PAW, Γ point, dipole correction) then relaxed it for up to 12 steps, towards 0.12 eV/Å. Atoms tagged 0 stayed where the potentials put them, and those tagged 2 moved as one body. The undoped stacks' and crystalline oxides' values were calculated beforehand in our DFT code, with the same PAW files. A threshold shift is the vacuum step of a blank, which is the same stack with a layer of HfO₂, less this stack's. The learned potential is poor for open 4f shells, so it melted Y in place of Dy, and only the DFT relaxation tells the two apart. There Dy is trivalent, with its 4f electrons held in the core, so their levels are left out of the gap.", "check_against_measurements": "This method missed its check: for six elements, differences between mean shifts were 0.32 V off, where 0.25 was allowed and predicting no change gives 0.44. That supports a large change's direction, and not its size. The other quantities are unchecked. Measured with Dy alone, in other stacks: about −0.25 V from a 1 nm cap, of which an unknown share reached the interface (Van Elshocht et al., Journal of Vacuum Science and Technology B 27, 209, 2009). No measured shift was compared for Te.", "limits": "There is no silicon channel, gate metal or fixed charge, and the layer was put at the interface by hand. The potentials have no explicit long-range electrostatics. PET-MAD's energies favour large dipoles more than r²SCAN's do, so it probably exaggerates differences between layers. The slab's free faces can set its gap. The melt's height is fixed by an assumed volume for each oxide, which the added thickness mostly repeats.", "note": "This is one small glass. Its step scatters from glass to glass by 0.6 to 1.2 V, depending on the layer, so only the mean of many is a prediction. A state's shares are as our DFT code divides it among the atoms, and another division would give other shares.", "caution": "Some of these results are doubtful; see the notes after them.", "zero_of_the_shifts": "The blank only adds HfO₂ to HfO₂, which should shift nothing, yet its vacuum step lies 0.26 ± 0.05 V from that of the stack with no layer, for an unknown cause. So the zero of these shifts is unsure by about that much, and those from the blank were mostly more negative than the measured ones.", "threshold_shift_of_all_cells_V": {"mean": -0.775, "standard_error": 0.076, "cells": 127, "mean_from_the_stack_with_no_layer": -0.503}, "r2SCAN": {"vacuum_step_hafnia_less_silica_eV": 0.369, "slab_gap_eV": 2.924, "highest_filled_state_shares": {"O": 0.95, "Si": 0.0, "Hf": 0.05, "Te": 0.0, "Dy": 0.0}, "lowest_empty_state_shares": {"O": 0.43, "Si": 0.03, "Hf": 0.01, "Te": 0.53, "Dy": 0.0}, "threshold_shift_V": -2.368, "largest_force_left_eV_per_angstrom": 0.296, "dopants": {"Dy": {"effective_coordination_number": 5.74, "oxygen_bond_angstrom": 2.293, "share_of_its_oxygens_on_Si": 0.25, "share_of_its_oxygens_on_Hf": 0.75}, "Te": {"effective_coordination_number": 3.29, "oxygen_bond_angstrom": 1.931, "share_of_its_oxygens_on_Si": 0.21, "share_of_its_oxygens_on_Hf": 0.63}}, "Si_O_Si_bridges": 44, "oxygens_on_one_Si": 7, "O_O_bonds": 0}, "HSE06_on_that_structure": {"vacuum_step_hafnia_less_silica_eV": 0.326, "slab_gap_eV": 4.006}, "structure_from_the_learned_potentials": {"cell_angstrom": [10.5, 10.5, 30.0], "elements": "O O O O Si O O Si O O O Si O O Si O O Si O O O O O O O O O O Si O Si O Si O O Si O Si O O O O Si O Si O O Si O O Si Si Si O O Si O O O O O Si Si O Si Si O Si Si Si O O O O O O O O O O O Hf Hf O Hf Hf O O O O O O O O O O O O O Hf O Hf O Hf O O O Hf O O O O Hf O O O O O Hf O Hf O Hf Hf Hf Hf Hf Hf Hf Hf O O O Hf Hf O O Hf O O O Hf O Hf O O Te Te Te Te O Te O O Dy O O O O O O O O O O Te Dy", "tags": "10111101010011110011001101001001100010001001010101010111000000010100100111211111222121211122212122222212121112221111221211211111212212222222111211111111111111111111111", "positions_angstrom": [[1.754, 1.846, 10.096], [8.316, 8.392, 5.559], [9.581, 6.578, 16.229], [0.591, 0.16, 12.532], [1.564, 0.721, 13.721], [1.255, 3.697, 11.873], [6.318, 6.711, 5.38], [4.875, 3.652, 10.129], [1.421, 1.264, 5.634], [4.628, 0.467, 10.725], [6.534, 1.057, 6.059], [5.37, 5.598, 6.072], [4.146, 0.341, 18.472], [4.419, 5.071, 9.6], [9.05, 5.789, 11.882], [0.752, 1.581, 14.853], [9.181, 1.003, 5.7], [1.27, 0.757, 8.931], [8.051, 7.012, 12.232], [7.269, 9.43, 12.546], [0.269, 9.429, 5.835], [5.67, 9.144, 5.867], [10.445, 5.806, 12.744], [3.337, 7.396, 9.37], [2.613, 5.385, 7.675], [8.332, 4.374, 12.144], [7.86, 4.992, 8.236], [8.038, 2.604, 7.417], [7.959, 3.24, 11.023], [3.978, 0.631, 5.835], [2.709, 4.539, 6.291], [9.387, 6.04, 10.289], [2.862, 7.369, 10.949], [3.137, 3.019, 6.588], [5.168, 0.045, 8.132], [8.206, 8.943, 8.459], [9.852, 8.668, 11.684], [0.126, 0.5, 6.218], [1.202, 4.577, 5.699], [2.591, 0.856, 8.004], [2.562, 1.658, 12.817], [9.595, 8.329, 7.88], [6.825, 8.054, 6.142], [6.403, 3.622, 10.577], [2.78, 1.459, 6.503], [3.797, 3.198, 11.242], [8.992, 4.563, 5.897], [1.412, 5.238, 12.314], [10.44, 6.802, 5.906], [4.72, 2.516, 8.924], [10.389, 5.257, 6.379], [0.669, 9.524, 11.389], [3.793, 6.082, 8.516], [2.009, 8.636, 11.461], [9.09, 3.519, 9.858], [8.224, 8.542, 11.634], [3.939, 5.173, 5.403], [8.042, 10.459, 7.894], [7.034, 8.044, 7.77], [0.086, 0.824, 7.83], [4.993, 6.322, 7.472], [9.786, 8.22, 6.265], [7.77, 4.099, 6.887], [7.94, 8.831, 10.039], [9.235, 4.966, 9.106], [4.592, 0.967, 9.265], [6.305, 4.276, 6.228], [5.329, 0.082, 6.509], [2.323, 2.547, 11.482], [7.97, 1.132, 6.782], [10.423, 5.112, 8.014], [0.75, 10.041, 9.84], [6.893, 7.514, 16.461], [9.567, 3.337, 21.028], [5.769, 7.036, 24.566], [1.506, 7.747, 19.356], [9.268, 8.613, 19.164], [5.955, 2.017, 19.414], [4.243, 0.18, 20.987], [9.683, 7.098, 21.053], [8.532, 1.785, 22.803], [1.812, 8.782, 24.192], [4.398, 0.033, 23.093], [7.932, 1.717, 11.441], [9.646, 3.535, 23.092], [5.57, 5.368, 20.474], [5.81, 5.28, 22.61], [7.205, 6.603, 20.732], [5.981, 2.844, 13.496], [7.232, 0.07, 20.49], [8.211, 7.031, 24.618], [2.96, 0.033, 24.616], [3.283, 5.283, 22.804], [5.726, 5.692, 18.3], [0.519, 7.035, 24.564], [8.561, 6.064, 18.483], [5.769, 3.532, 24.567], [0.562, 8.781, 22.607], [2.96, 3.532, 24.62], [1.811, 5.282, 24.192], [8.211, 0.032, 24.616], [7.064, 8.782, 24.193], [1.992, 2.716, 20.013], [1.812, 1.78, 24.192], [4.52, 3.641, 20.958], [0.56, 5.283, 22.606], [6.786, 0.637, 14.499], [0.316, 8.869, 20.494], [1.58, 10.368, 20.042], [3.283, 1.784, 22.803], [8.534, 8.782, 22.803], [8.531, 5.284, 22.802], [3.758, 5.815, 17.319], [4.339, 6.915, 20.856], [0.183, 5.091, 19.261], [7.052, 10.453, 17.011], [8.21, 3.534, 24.62], [5.81, 1.775, 22.61], [3.927, 1.895, 20.025], [0.559, 1.774, 22.608], [1.454, 3.846, 18.272], [9.715, 0.038, 21.06], [7.062, 1.781, 24.194], [7.664, 8.552, 20.482], [0.169, 6.854, 18.093], [6.105, 0.111, 18.721], [0.351, 1.515, 20.123], [7.72, 2.083, 20.564], [4.397, 3.534, 23.096], [7.004, 9.339, 15.46], [2.96, 7.032, 24.617], [5.811, 8.78, 22.61], [3.442, 4.041, 18.22], [9.648, 0.034, 23.091], [7.063, 5.282, 24.194], [3.283, 8.783, 22.803], [0.52, 3.535, 24.562], [4.398, 7.035, 23.093], [5.77, 0.034, 24.566], [0.519, 0.033, 24.564], [2.52, 5.376, 13.524], [8.933, 5.25, 20.448], [9.013, 1.772, 19.14], [9.648, 7.033, 23.091], [2.872, 7.472, 15.0], [4.99, 9.085, 15.171], [3.275, 9.126, 16.018], [6.492, 2.404, 15.227], [10.098, 1.918, 16.44], [7.295, 5.825, 17.094], [0.829, 8.423, 16.644], [10.395, 7.856, 15.09], [2.374, 9.999, 14.366], [1.909, 6.056, 11.019], [3.637, 8.813, 19.762], [6.008, 8.696, 19.34], [8.29, 2.888, 15.416], [3.789, 7.85, 17.589], [4.437, 5.316, 15.576], [4.055, 7.227, 12.019], [1.722, 5.765, 17.323], [8.987, 9.097, 15.093], [7.258, 4.095, 20.304], [0.152, 3.686, 16.574], [0.888, 1.797, 18.003], [4.12, 6.41, 13.902], [6.243, 0.841, 12.319]]}, "structure_after_r2SCAN": {"cell_angstrom": [10.5, 10.5, 30.0], "elements": "O O O O Si O O Si O O O Si O O Si O O Si O O O O O O O O O O Si O Si O Si O O Si O Si O O O O Si O Si O O Si O O Si Si Si O O Si O O O O O Si Si O Si Si O Si Si Si O O O O O O O O O O O Hf Hf O Hf Hf O O O O O O O O O O O O O Hf O Hf O Hf O O O Hf O O O O Hf O O O O O Hf O Hf O Hf Hf Hf Hf Hf Hf Hf Hf O O O Hf Hf O O Hf O O O Hf O Hf O O Te Te Te Te O Te O O Dy O O O O O O O O O O Te Dy", "tags": "10111101010011110011001101001001100010001001010101010111000000010100100111211111222121211122212122222212121112221111221211211111212212222222111211111111111111111111111", "positions_angstrom": [[1.744, 1.849, 10.065], [8.316, 8.392, 5.559], [10.127, 6.486, 15.78], [0.685, 0.105, 12.492], [1.745, 0.6, 13.654], [1.255, 3.654, 11.824], [6.318, 6.711, 5.38], [4.894, 3.662, 10.106], [1.421, 1.264, 5.634], [4.605, 0.462, 10.705], [6.534, 1.057, 6.059], [5.37, 5.598, 6.072], [4.609, 0.105, 18.04], [4.437, 5.087, 9.59], [9.091, 5.751, 11.878], [1.017, 1.4, 14.848], [9.181, 1.003, 5.7], [1.27, 0.757, 8.931], [8.108, 6.986, 12.23], [7.421, 9.388, 12.617], [0.269, 9.429, 5.835], [5.67, 9.144, 5.867], [10.509, 5.766, 12.695], [3.318, 7.42, 9.293], [2.613, 5.385, 7.675], [8.351, 4.346, 12.14], [7.86, 4.992, 8.236], [8.038, 2.604, 7.417], [7.954, 3.23, 11.004], [3.978, 0.631, 5.835], [2.709, 4.539, 6.291], [9.395, 6.032, 10.283], [2.894, 7.348, 10.882], [3.137, 3.019, 6.588], [5.168, 0.045, 8.132], [8.206, 8.943, 8.459], [9.922, 8.616, 11.598], [0.126, 0.5, 6.218], [1.202, 4.577, 5.699], [2.591, 0.856, 8.004], [2.656, 1.607, 12.732], [9.595, 8.329, 7.88], [6.825, 8.054, 6.142], [6.418, 3.68, 10.558], [2.78, 1.459, 6.503], [3.788, 3.222, 11.184], [8.992, 4.563, 5.897], [1.47, 5.19, 12.241], [10.44, 6.802, 5.906], [4.758, 2.519, 8.904], [10.389, 5.257, 6.379], [0.736, 9.487, 11.348], [3.793, 6.082, 8.516], [2.06, 8.595, 11.432], [9.092, 3.516, 9.845], [8.307, 8.506, 11.622], [3.939, 5.173, 5.403], [8.042, 10.459, 7.894], [7.034, 8.044, 7.77], [0.086, 0.824, 7.83], [4.993, 6.322, 7.472], [9.786, 8.22, 6.265], [7.77, 4.099, 6.887], [7.944, 8.836, 10.046], [9.235, 4.966, 9.106], [4.583, 0.976, 9.255], [6.305, 4.276, 6.228], [5.329, 0.082, 6.509], [2.344, 2.522, 11.452], [7.97, 1.132, 6.782], [10.423, 5.112, 8.014], [0.81, 10.001, 9.798], [7.37, 7.394, 16.01], [10.079, 3.058, 20.559], [6.283, 6.771, 24.106], [2.028, 7.519, 18.947], [9.833, 8.348, 18.693], [6.458, 1.74, 18.99], [4.81, -0.098, 20.536], [10.145, 6.879, 20.598], [9.046, 1.519, 22.343], [2.326, 8.516, 23.732], [4.912, -0.232, 22.632], [7.882, 1.698, 11.369], [10.16, 3.269, 22.632], [6.077, 5.087, 20.002], [6.324, 5.014, 22.15], [7.698, 6.333, 20.29], [5.792, 2.653, 13.45], [7.764, -0.202, 20.037], [8.725, 6.765, 24.158], [3.473, -0.233, 24.156], [3.797, 5.018, 22.344], [6.23, 5.467, 17.822], [1.032, 6.769, 24.104], [9.04, 5.833, 18.024], [6.283, 3.267, 24.107], [1.075, 8.515, 22.147], [3.474, 3.267, 24.16], [2.325, 5.017, 23.732], [8.724, -0.234, 24.156], [7.578, 8.516, 23.733], [2.505, 2.498, 19.614], [2.326, 1.515, 23.732], [5.034, 3.369, 20.513], [1.074, 5.018, 22.146], [7.081, 0.667, 14.379], [0.843, 8.635, 20.052], [2.126, 10.159, 19.702], [3.796, 1.518, 22.343], [9.048, 8.516, 22.343], [9.045, 5.018, 22.342], [4.199, 5.643, 16.972], [4.83, 6.625, 20.402], [0.692, 4.944, 18.924], [7.558, 10.204, 16.677], [8.724, 3.268, 24.159], [6.324, 1.509, 22.15], [4.431, 1.624, 19.602], [1.073, 1.508, 22.148], [1.913, 3.69, 17.944], [10.206, -0.208, 20.597], [7.576, 1.515, 23.734], [8.194, 8.274, 20.049], [0.598, 6.681, 17.675], [6.564, -0.194, 18.327], [0.888, 1.291, 19.787], [8.213, 1.811, 20.108], [4.911, 3.268, 22.636], [7.454, 9.23, 15.015], [3.474, 6.767, 24.157], [6.324, 8.515, 22.149], [3.918, 3.887, 17.88], [10.162, -0.232, 22.631], [7.576, 5.017, 23.734], [3.796, 8.517, 22.342], [1.033, 3.269, 24.102], [4.912, 6.769, 22.633], [6.284, -0.232, 24.105], [1.032, -0.233, 24.104], [2.644, 5.293, 13.372], [9.41, 5.012, 19.999], [9.538, 1.531, 18.643], [10.162, 6.768, 22.63], [3.348, 7.333, 14.74], [5.395, 9.003, 14.838], [3.736, 8.989, 15.759], [6.3, 2.238, 15.214], [10.344, 1.739, 16.44], [7.779, 5.675, 16.593], [1.301, 8.33, 16.358], [10.931, 7.852, 14.752], [2.609, 9.848, 14.141], [1.942, 6.027, 10.944], [4.132, 8.537, 19.411], [6.512, 8.402, 18.95], [7.877, 3.083, 15.589], [4.28, 7.686, 17.241], [4.762, 5.067, 15.218], [4.162, 7.199, 11.842], [2.176, 5.551, 16.93], [9.464, 9.012, 14.742], [7.761, 3.819, 19.849], [0.32, 3.531, 16.496], [1.363, 1.566, 17.646], [4.373, 6.152, 13.599], [6.24, 0.792, 12.322]]}, "notes_on_the_results": {"known_limit": "Where our DFT code holds a lanthanide's 4f shell in the core, it uses pslibrary's PAW files with an added f projector. That projector was set by agreement with VASP, so a repeat in VASP isn't wholly independent. "}, "run_times": ["melt and quench of 2 cells with the learned potential PET-MAD, 64 runs (167 atoms): 2,079 to 9,464 s each on 4 vCPUs (AMD EPYC, Intel Xeon).", "r²SCAN relaxation in our DFT code, 127 runs (167 atoms): 166 to 764 s each on 16 vCPUs (AMD EPYC, Intel Xeon).", "HSE06 single point in our DFT code, 4 runs (167 atoms): 463 to 773 s each on 16 vCPUs (AMD EPYC)."]}